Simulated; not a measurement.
{"formula": "Ca4Ga3Sn", "space_group": "Pmm2", "property": "plasma frequency and Fermi velocity", "method": {"name": "r²SCAN", "program": "The DFT code and BoltzTraP2 26.3.1", "known_error": "In our tests on 28 metals, its plasma frequencies missed the measured ones by 13% in the median and were mostly too high, most of all in the magnets Fe and FeSn, at 1.7 and 2.6 times the measured."}, "notes": ["BoltzTraP2 interpolated the bands from 177 irreducible k-points. The sums over the Fermi surface are at 300 K, without spin–orbit coupling. The plasma frequency is Drude's, unscreened. All electrons are taken to have one mean free path λ, which isn't calculated. Correlations that make electrons heavier are left out."], "values": {"plasma_frequency_eV": 2.94, "rms_fermi_velocity_1e5_m_per_s": 4.22, "resistivity_times_mean_free_path_1e-16_ohm_m2": 25.9, "lowest_plasma_frequency_eV": 1.62, "highest_plasma_frequency_eV": 3.73, "resistivity_times_mean_free_path_along_best_axis_1e-16_ohm_m2": 18.2, "resistivity_times_mean_free_path_along_worst_axis_1e-16_ohm_m2": 66.1}, "structure": {"cell": {"a": 4.314, "b": 4.543, "c": 11.187}, "sites": [["Ca", "1a", 0, 0, 0], ["Ca", "1b", 0, 0.5, 0.495], ["Ca", "1c", 0.5, 0, 0.7108], ["Ca", "1d", 0.5, 0.5, 0.2214], ["Ga", "1a", 0, 0, 0.2949], ["Ga", "1b", 0, 0.5, 0.7773], ["Ga", "1c", 0.5, 0, 0.4191], ["Sn", "1d", 0.5, 0.5, 0.9287]], "relaxed_in": "r²SCAN", "starting_structure": "a calculated one from the Alexandria database"}, "ground_state": {"method": "r²SCAN", "program": "dft", "energy_above_hull_meV_per_atom": 45, "magnetic_order": "none"}, "notes_on_the_results": {"notes": ["The plasma frequency is 3.73 eV along b, 3.07 along a and 1.62 along c, with a root mean square of 2.94. On their own k-mesh, these sums have 0.51 states per eV and atom at the Fermi level.", "The resistivity times λ is 18.2 × 10⁻¹⁶ Ω m² along b, 21.9 along a and 66.1 along c, with a harmonic mean of 25.9."]}, "run_times": {"this_property": ["r²SCAN single point with band energies (8 atoms, 210 k-points, bands at 72 k-points): 32 s on 4 vCPUs (AMD EPYC).", "r²SCAN single point with band energies, 2 runs (8 atoms, 210 k-points): 13 s (bands at 177 k-points) and 19 s (bands at 320 k-points) on 16 vCPUs (AMD EPYC).", "BoltzTraP2, band interpolation and Boltzmann transport, 2 runs (8 atoms, 5 bands): 3 s (72 irreducible k-points) and 4 s (177 irreducible k-points) on 4 vCPUs (AMD EPYC).", "Together these used 11 vCPU-minutes."]}}